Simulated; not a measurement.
{"formula": "SbO2H5Cl6", "space_group": "C2/c", "property": "band gap under pressure", "method": {"name": "r²SCAN+rVV10, from cells of slightly less and more volume with the shape and atoms relaxed, at 0 K", "program": "dft", "known_error": "In our tests of r²SCAN on nine mostly stiff crystals without moments, the gap's dE/d ln V was on average 1.0 eV from the measured one and its dE/dP 7 meV per GPa, though a soft crystal's error per GPa can be many times that."}, "notes": ["Its molecules, chains or layers are only weakly bound to one another, so the modulus, and any slope per GPa, is rough.", "The slopes leave out spin–orbit coupling, which can change them.", "The remaining notes are on the crystal's structure and ground state.", "In a crystal of molecules, the gap in r²SCAN+rVV10 was typically 35 to 45% narrower than by G₀W₀ in our tests."], "values": {"gap_slope_with_pressure_meV_per_GPa": -78.7, "gap_slope_with_log_volume_eV": 1.04, "least_direct_gap_slope_with_log_volume_eV": 1.04, "hydrostatic_bulk_modulus_GPa": 13.2}, "structure": {"cell": {"a": 11.911, "b": 6.892, "c": 12.877, "beta": 114.69}, "sites": [["Sb", "4a", 0, 0, 0], ["O", "8f", 0.0922, 0.4878, 0.3381], ["H", "4e", 0, 0.4864, 0.25], ["H", "8f", 0.0827, 0.4178, 0.3999], ["H", "8f", 0.1157, 0.6209, 0.3651], ["Cl", "8f", 0.1148, 0.2913, 0.5767], ["Cl", "8f", 0.1309, 0.0663, 0.9037], ["Cl", "8f", 0.1356, 0.1792, 0.1605]], "relaxed_in": "r²SCAN+rVV10", "starting_structure": "a measured one from the Crystallography Open Database"}, "ground_state": {"method": "r²SCAN+rVV10", "program": "dft", "energy_above_hull_meV_per_atom": 0, "band_gap_eV": 2.28, "band_gap_with_spin_orbit_eV": 2.28, "magnetic_order": "none"}, "notes_on_the_results": {"notes": ["With 2% less and more volume (steps of 0.02 in ln V), and the shape and atoms relaxed, the pressure changes by +0.29 and −0.24 GPa, which is a bulk modulus of 13.2 GPa. Each 1% of volume changes a by 0.24%, b by 0.37% and c by 0.37%, and the angles too.", "The r²SCAN+rVV10 gap changes by −20 meV when squeezed and by +21 meV when stretched, so dE/d ln V is 1.04 eV and dE/dP is −78.7 meV per GPa.", "The gap stays direct, so the least direct gap has nearly the same slope."]}, "run_times": {"this_property": ["r²SCAN+rVV10 relaxation in a fixed cell, 9 runs (28 atoms, 96 k-points): from 13 s (1 step) to 74 s (5 steps) on 16 vCPUs, summing to 4.6 min.", "r²SCAN+rVV10 single point with band energies, 3 runs (28 atoms, 24 k-points, bands at 32 k-points): 8 to 12 s each on 16 vCPUs (AMD EPYC), summing to 31 s.", "Together these used 81 vCPU-minutes."]}}